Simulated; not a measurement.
{"series": "6.75 guests per nm² at the asymmetric 22° boundary (10 -9 -1 7)/(5 -11 6 7) of Ru (hcp)", "what_changes": "the guest", "about": "These values are gathered from the members' own records, and the series may have further members that aren't given here. A pair of members is compared in the methods that have both. The methods disagree on it if two put it in opposite orders, each by more than any stated margin, and it's otherwise too close to tell if one is within that margin. Signs are counted likewise. A percentage is null where the mean size is within the margin. Agreement between methods doesn't show that they're right.", "quantities": [{"quantity": "the added specific resistance at 300 K, in fΩ m²", "methods_and_checks": ["Plane-wave DFT, of one flat boundary in a small repeat, which r²SCAN relaxed from learned potentials' proposals. Clean, it has about 0.66 fΩ m² in r²SCAN. A resistance is from the Landauer transmission, and leaves out the perfect crystals' ballistic one. We found no usable measurement of what a known amount of an impurity adds to a boundary's resistance. On elemental metals' clean boundaries this method missed its lab check, as in earlier studies, since real polycrystals resisted up to several times as much. These energies haven't been compared with measurements."], "members": [{"member": "C", "r²SCAN": 0.093, "PBEsol": 0.092, "LAK": 0.093}, {"member": "O", "r²SCAN": 0.251, "PBEsol": 0.235, "LAK": 0.267}], "agreement": {"margin": 0.01, "all methods": {"on_each_member's_sign": {"agree": 2, "disagree": 0}, "on_each_pair's_order": {"agree": 1, "disagree": 0}}, "PBEsol against r²SCAN": {"on_each_member's_sign": {"agree": 2, "disagree": 0}, "on_each_pair's_order": {"agree": 1, "disagree": 0}, "mean_difference": -0.0085, "mean_absolute_difference_as_percent_of_the_mean_size": 4.9, "mean_absolute_difference_in_changes_between_members_as_percent_of_their_mean_size": 9.5}, "LAK against r²SCAN": {"on_each_member's_sign": {"agree": 2, "disagree": 0}, "on_each_pair's_order": {"agree": 1, "disagree": 0}, "mean_difference": 0.008, "mean_absolute_difference_as_percent_of_the_mean_size": 4.7, "mean_absolute_difference_in_changes_between_members_as_percent_of_their_mean_size": 10.1}}}, {"quantity": "the segregation energy from the bulk, in eV for each guest, which favours the boundary if negative", "methods_and_checks": ["Plane-wave DFT, of one flat boundary in a small repeat, which r²SCAN relaxed from learned potentials' proposals. Clean, it has about 0.66 fΩ m² in r²SCAN. A resistance is from the Landauer transmission, and leaves out the perfect crystals' ballistic one. We found no usable measurement of what a known amount of an impurity adds to a boundary's resistance. On elemental metals' clean boundaries this method missed its lab check, as in earlier studies, since real polycrystals resisted up to several times as much. These energies haven't been compared with measurements."], "members": [{"member": "C", "r²SCAN": -1.34, "PBEsol": -1.37, "RPBE": -1.17}, {"member": "O", "r²SCAN": -2.53, "PBEsol": -2.61, "RPBE": -2.4}], "agreement": {"margin": 0.1, "all methods": {"on_each_member's_sign": {"agree": 2, "disagree": 0}, "on_each_pair's_order": {"agree": 1, "disagree": 0}}, "PBEsol against r²SCAN": {"on_each_member's_sign": {"agree": 2, "disagree": 0}, "on_each_pair's_order": {"agree": 1, "disagree": 0}, "mean_difference": -0.055, "mean_absolute_difference_as_percent_of_the_mean_size": 2.8, "mean_absolute_difference_in_changes_between_members_as_percent_of_their_mean_size": 4.2}, "RPBE against r²SCAN": {"on_each_member's_sign": {"agree": 2, "disagree": 0}, "on_each_pair's_order": {"agree": 1, "disagree": 0}, "mean_difference": 0.15, "mean_absolute_difference_as_percent_of_the_mean_size": 7.8, "mean_absolute_difference_in_changes_between_members_as_percent_of_their_mean_size": 3.4}}}]}